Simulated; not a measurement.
{"formula": "Mg2Sn2As3P", "space_group": "C2", "property": "self-trapping of a carrier as a small polaron", "of": {"carrier": "hole"}, "method": {"name": "r²SCAN+rVV10 supercell at one k-point, searched from several distortions in PBEsol, with the carrier's self-interaction avoided by taking its energy from an orbital of the distorted, neutral cell and its forces from a run with a twentieth of it", "program": "VASP 6.6.1, with our DFT code for the permittivities", "known_error": "In 34 cases in oxides and halides, of which only three were free holes, it agreed with measurement on whether a carrier traps itself."}, "notes": ["A starting distortion around a single atom was calculated for As and P, and for no other element.", "Only a few of the crystal's bonds and sites were distorted, so a trap elsewhere isn't ruled out.", "The values leave out spin–orbit coupling.", "The remaining notes are on the crystal's structure and ground state.", "The gap in r²SCAN+rVV10 is typically 20 to 30% too narrow, by our tests."], "structure": {"cell": {"a": 13.186, "b": 6.044, "c": 6.004, "beta": 116.86}, "sites": [["Mg", "4c", 0.121, 0, 0.8629], ["Sn", "4c", 0.1242, 0.5105, 0.3777], ["As", "2a", 0, 0.2578, 0], ["As", "4c", 0.2502, 0.2579, 0.7533], ["P", "2b", 0, 0.7493, 0.5]], "relaxed_in": "r²SCAN+rVV10", "starting_structure": "a calculated one from the Open Quantum Materials Database"}, "values": {"trapping_energy_eV": 0.0}, "ground_state": {"method": "r²SCAN+rVV10", "program": "our DFT code", "energy_above_hull_meV_per_atom": 2, "magnetic_order": "none"}, "notes_on_the_results": {"notes": ["The supercell has 48 atoms, and its images lie 11.2 Å apart. In that cell, at one mean-value k-point, away from Γ, VASP relaxed three starting distortions with PBEsol, in which none bound the hole, and then the likeliest of them with r²SCAN+rVV10. In r²SCAN+rVV10, at that k-point, the undistorted cell's highest filled orbital is 71% on As, 13% on P and 12% on Sn, counting only what lies within spheres about the atoms.", "No self-trapped hole was found. From the likeliest starting structure it spread too far to count as localised in both functionals, even when the forces that it exerts on the atoms were artificially increased. So the trapping energy is given as 0. A large polaron, wider than the cell, isn't ruled out."]}, "run_times": {"this_property": ["Our DFT code, r²SCAN single point, 2 runs (8 atoms): 10 s (50 k-points) and 17 s (200 k-points) on 4 vCPUs (AMD EPYC).", "Our DFT code, r²SCAN single point with band energies, 2 runs (8 atoms, 50 k-points): 8 s (bands at 5 k-points) and 20 s (bands at 106 k-points) on 4 vCPUs (AMD EPYC).", "Our DFT code, r²SCAN DFPT Γ-point phonons, permittivity and Born charges with their ground state (8 atoms, 120 k-points, 8×8×8 k-mesh for the density and further k-points of its own for the field's response): 2.8 min on 16 vCPUs (AMD EPYC)."]}}